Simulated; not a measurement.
{"formula": "AuAsO4", "space_group": "I-4", "property": "band gap", "method": {"name": "HSE06, without phonons or spin–orbit coupling, but for the values that name the coupling", "program": "dft", "known_error": "In our one test on a compound with trivalent Cu, Ag or Au, the mixed-valent AgO, HSE06's gap was a few tenths of an eV narrower than the measured one, though it often overstates other metals' gaps between d levels."}, "notes": ["If this gap lies between the filled and the empty d levels of Au, excitations within that shell can absorb light far below it.", "HSE06's band edges were sought on its k-mesh, at points where the ground state's bands lie at or near their edges, and where its own levels pointed to a narrower gap. So a place that symmetry doesn't fix is usually taken from those bands, and is only rough.", "The change that spin–orbit coupling makes to the gap is from HSE06 made self-consistent with it.", "Coordinates of k are in the reciprocal axes of the conventional cell."], "structure": {"cell": {"a": 6.035, "c": 4.471}, "sites": [["Au", "2a", 0, 0, 0], ["As", "2c", 0, 0.5, 0.25], ["O", "8g", 0.1175, 0.3081, 0.0198]], "relaxed_in": "r²SCAN", "starting_structure": "a calculated one from the Open Quantum Materials Database"}, "values": {"band_gap_eV": 3.73, "gap_type": "indirect", "valence_top_at": "zone-boundary point k = (0.5, 0, 0.5)", "conduction_bottom_at": "near k = (0.02, 0.49, 0)", "least_direct_gap_eV": 3.92, "least_direct_gap_at": "zone-boundary point k = (0.5, 0, 0.5)", "band_gap_with_spin_orbit_eV": 3.69, "least_direct_gap_with_spin_orbit_eV": 3.85}, "ground_state": {"method": "r²SCAN", "program": "dft", "energy_above_hull_meV_per_atom": 51, "band_gap_eV": 2.4, "band_gap_with_spin_orbit_eV": 2.34, "magnetic_order": "none"}, "notes_on_the_results": {"notes": ["In hindsight, the test on AgO probably shows no error of HSE06's.", "The remaining notes are on the crystal's structure and ground state.", "The crystal lies 51 meV per atom above another structure of this formula, one from the Materials Project in space group C2/c."]}, "run_times": {"this_property": ["HSE06 single point with band energies, 2 runs (6 atoms): 7 s (45 k-points, bands at 3 k-points) and 8 s (5×5×5 k-mesh, bands at 8 k-points) on 16 vCPUs (AMD EPYC).", "HSE06+SOC single point with band energies (6 atoms, 45 k-points, bands at 3 k-points): 29 s on 16 vCPUs (Intel Xeon).", "Together these used 12 vCPU-minutes."]}}